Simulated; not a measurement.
{"formula": "RbNa2Te4", "space_group": "C2/c", "property": "relaxed structure and formation energy", "method": {"name": "r²SCAN+rVV10", "program": "dft"}, "notes": ["The values with spin–orbit coupling rest on a further run, with no atom moved. All the others leave it out.", "The hull is built from a list of measured and predicted phases of these elements, in the same method. Most of those were relaxed by a learned potential and then loosely by DFT, which in a few left the potential's cell as it was.", "The states at the Fermi level are averaged over about 0.1 eV.", "A label such as Te1 counts that element's sites, in the structure's order.", "The formation energy is relative to bcc Rb, bcc Na and trigonal Te.", "Our list of phases has no other structure of this formula, so none was compared."], "values": {"formation_energy_eV_per_atom": -0.731, "energy_above_hull_meV_per_atom": 73, "cohesive_energy_eV_per_atom": 2.6, "band_gap_eV": 0.0, "states_at_fermi_level_per_eV_per_atom": 0.34, "unenhanced_sommerfeld_coefficient_mJ_per_K2_per_mol_of_atoms": 0.79, "density_g_per_cm3": 4.49, "volume_Å3_per_atom": 33.9, "magnetic_order": "none", "formation_energy_with_spin_orbit_eV_per_atom": -0.73, "band_gap_with_spin_orbit_eV": 0.0, "states_at_fermi_level_with_spin_orbit_per_eV_per_atom": 0.35, "dimensions_of_bonding": 3, "is_polar": false, "nearest_neighbours_Å": {"Te–Te": 3.0, "Na–Te": 3.19, "Rb–Te": 3.69}, "neighbours": {"Rb": "8 Te at 3.69 to 3.77 Å", "Na": "8 Te (7 at 3.19 to 3.34 and 1 at 3.78 Å) and 4 Na (1 at 3.28, 2 at 3.42 and 1 at 3.63 Å) [distorted NaTe₈ cube]", "Te1": "2 Te at 3.00 and 3.13 Å, 4 Na (1 at 3.19, 2 at 3.26 and 1 at 3.78 Å) and 2 Rb at 3.69 and 3.77 Å", "Te2": "2 Te at 3.00 and 3.13 Å, 4 Na at 3.25 to 3.34 Å and 2 Rb at 3.71 and 3.72 Å"}, "lowest_mixture_of_other_formulas": [{"formula": "Rb2Te3", "space_group": "Pnma", "share_of_atoms": 0.357, "formation_energy_eV_per_atom": -0.872, "structure_is_from": "the Materials Project"}, {"formula": "NaTe3", "space_group": "P-3c1", "share_of_atoms": 0.343, "formation_energy_eV_per_atom": -0.471, "structure_is_from": "the Materials Project"}, {"formula": "Na2Te", "space_group": "Fm-3m", "share_of_atoms": 0.3, "formation_energy_eV_per_atom": -1.104, "structure_is_from": "the Materials Project"}], "energy_above_that_mixture_meV_per_atom": 73}, "structure": {"cell": {"a": 20.758, "b": 5.028, "c": 9.345, "beta": 103.3}, "sites": [["Rb", "4e", 0, 0.1176, 0.25], ["Na", "8f", 0.2455, 0.4761, 0.6238], ["Te", "8f", 0.1361, 0.3945, 0.821], ["Te", "8f", 0.1399, 0.0127, 0.0691]], "relaxed_in": "r²SCAN+rVV10", "before_relaxation": {"source": "a calculated one from the Alexandria database", "space_group": "C2/c", "cell": {"a": 21.075, "b": 5.155, "c": 9.534, "beta": 103.23}, "sites": [["Rb", "4e", 0, 0.1364, 0.25], ["Na", "8f", 0.2428, 0.4842, 0.6215], ["Te", "8f", 0.1358, 0.3742, 0.82], ["Te", "8f", 0.141, 0.0026, 0.0719]]}}, "notes_on_the_results": {"notes": ["DFT reaches this structure both by itself and after a learned potential has taken the relaxation's first steps. No distortion of lower symmetry was looked for, except any that an order of spins or orbitals brings, so the crystal may be unstable against one.", "Through its 8 Te, Na shares faces with 4 Na, and edges with 4 Na. That count leaves out Rb.", "No moments survive from a start with parallel spins."], "on_the_method": {"known_error": "On compounds with a large volume per atom in our tests, it missed measured formation enthalpies by 0.06 eV per atom and volumes by 1.7% on average. Its competing phases and elements may have used any of our builds. Put on one zero, their energies agreed within 0.13 meV per atom in nine of ten, but about one magnetic run in fifty ended in another state."}}, "run_times": {"relaxation_and_ground_state": ["The learned potential PET-MAD, first guess at the structure, which DFT may not use (14 atoms): 13 s on 4 vCPUs (AMD EPYC).", "r²SCAN+rVV10 single point (14 atoms, 16 k-points, spin-polarised): 22 s on 4 vCPUs (Intel Xeon).", "r²SCAN+rVV10 single point, 6 runs (14 atoms): from 5 s (24 k-points, spin-polarised) to 22 s (72 k-points, spin-polarised, light settings) on 16 vCPUs, summing to 72 s.", "r²SCAN+rVV10 relaxation, 5 runs (14 atoms): from 12 s (36 k-points, 5 steps) to 69 s (80 k-points, 10 steps) on 16 vCPUs, summing to 3.0 min.", "r²SCAN+rVV10 single point with band energies (14 atoms, 120 k-points, bands at 156 k-points): 38 s on 16 vCPUs (Intel Xeon).", "r²SCAN+rVV10 single point with density of states (14 atoms, 36 k-points, 288-point k-mesh for the density of states): 19 s on 16 vCPUs (Intel Xeon).", "r²SCAN+rVV10+SOC single point with density of states (14 atoms, 36 k-points, 288-point k-mesh for the density of states): 1.9 min on 16 vCPUs (Intel Xeon).", "Together these used 1.9 vCPU-hours."]}}